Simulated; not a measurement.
{"formula": "Hf2Cu2Ga", "space_group": "P4/mbm", "property": "plasma frequency and Fermi velocity", "method": {"name": "r²SCAN", "program": "The DFT code and BoltzTraP2 26.3.1", "known_error": "In our tests on 28 metals, its plasma frequencies missed the measured ones by 13% in the median and were mostly too high, most of all in the magnets Fe and FeSn, at 1.7 and 2.6 times the measured."}, "notes": ["BoltzTraP2 interpolated the bands from 2040 irreducible k-points. The sums over the Fermi surface are at 300 K, without spin–orbit coupling. The plasma frequency is Drude's, unscreened. All electrons are taken to have one mean free path λ, which isn't calculated. Correlations that make electrons heavier are left out."], "structure": {"cell": {"a": 6.509, "c": 3.867}, "sites": [["Hf", "4g", 0.17, 0.67, 0], ["Cu", "4h", 0.3693, 0.8693, 0.5], ["Ga", "2b", 0, 0, 0.5]], "relaxed_in": "r²SCAN", "starting_structure": "a calculated one from the Alexandria database"}, "values": {"plasma_frequency_eV": 3.57, "rms_fermi_velocity_1e5_m_per_s": 4.03, "resistivity_times_mean_free_path_1e-16_ohm_m2": 16.3, "lowest_plasma_frequency_eV": 2.76, "highest_plasma_frequency_eV": 4.79, "resistivity_times_mean_free_path_along_best_axis_1e-16_ohm_m2": 9.13, "resistivity_times_mean_free_path_along_worst_axis_1e-16_ohm_m2": 26.8}, "ground_state": {"method": "r²SCAN", "program": "dft", "energy_above_hull_meV_per_atom": 46, "magnetic_order": "none"}, "notes_on_the_results": {"notes": ["The plasma frequency is 2.76 eV in the ab plane and 4.79 along c, with a root mean square of 3.57. On their own k-mesh, these sums have 0.49 states per eV and atom at the Fermi level.", "The resistivity times λ is 26.8 × 10⁻¹⁶ Ω m² in the ab plane and 9.13 along c, with a harmonic mean of 16.3."]}, "run_times": {"this_property": ["r²SCAN single point with band energies (10 atoms, 252 k-points, bands at 58 k-points): 25 s on 4 vCPUs (Intel Xeon).", "r²SCAN single point with band energies, 9 runs (10 atoms, 252 k-points): from 13 s (bands at 130 k-points) to 51 s (bands at 1,020 k-points) on 16 vCPUs (Intel Xeon), summing to 4.2 min.", "BoltzTraP2, band interpolation and Boltzmann transport, 5 runs (10 atoms, 9 bands): from 4 s (130 irreducible k-points) to 30 s (2,040 irreducible k-points) on 4 vCPUs (AMD EPYC), summing to 53 s.", "Together these used 72 vCPU-minutes."]}}